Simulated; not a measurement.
{"formula": "C16H10CuN12", "space_group": "P-1", "property": "electric field gradients and quadrupole couplings", "method": {"name": "r²SCAN+rVV10", "program": "dft", "known_error": "In our tests on 74 crystals, none a known magnet or with a U, 83 quadrupole couplings lay typically 10% from the measured ones, but small ones can be far off, and in four salts with nearly degenerate d orbitals Fe's Mössbauer splittings were mostly 1.6 to 3 times too large."}, "notes": ["The gradients are for atoms at rest. Vzz is the tensor's principal value of largest size. A coupling is the size of eQVzz/h, for the isotope's tabulated quadrupole moment Q (Stone, IAEA, INDC(NDS)-0833, 2021). A site's number counts its element's sites in the structure's order.", "The gradients are those of the magnetic state, whose order, uneven filling of the orbitals or slight distortion can give a site a gradient or an asymmetry that the structure's symmetry forbids. Where it makes a site's atoms differ, the largest is given. An NQR line leaves out the hyperfine field of that order, which would split it.", "Our tests had no ²H, and no ¹⁴N in a molecule. Where water or a CH₃, NH₃ or NH₄ group turns, a measured coupling is an average, and can be far smaller.", "The remaining notes are on the crystal's structure and ground state.", "Without a U, the gap in r²SCAN+rVV10 of a compound with moments on an open d shell can be several times too narrow.", "r²SCAN+rVV10 can choose the wrong magnetic order, or give one to a crystal that really has none."], "caution": "Some of these results are doubtful; see the notes after them.", "values": {"sites": {"Cu": {"Vzz_1e21_V_per_m2": -15.2, "asymmetry": 0.21, "Vzz_axis": "towards a neighbouring N", "isotope": "63Cu", "quadrupole_coupling_size_MHz": 81.1, "highest_NQR_line_MHz": 40.8}, "C1": {"Vzz_1e21_V_per_m2": -2.94, "asymmetry": 0.08}, "C2": {"Vzz_1e21_V_per_m2": -2.63, "asymmetry": 0.1}, "C3": {"Vzz_1e21_V_per_m2": -2.62, "asymmetry": 0.18}, "C4": {"Vzz_1e21_V_per_m2": 3.86, "asymmetry": 0.01}, "C5": {"Vzz_1e21_V_per_m2": 3.13, "asymmetry": 0.2}, "C6": {"Vzz_1e21_V_per_m2": 3.17, "asymmetry": 0.03}, "C7": {"Vzz_1e21_V_per_m2": 1.97, "asymmetry": 0.81}, "C8": {"Vzz_1e21_V_per_m2": -2.19, "asymmetry": 0.67}, "C9": {"Vzz_1e21_V_per_m2": 3.12, "asymmetry": 0.66}, "C10": {"Vzz_1e21_V_per_m2": -1.51, "asymmetry": 0.55}, "C11": {"Vzz_1e21_V_per_m2": -2.71, "asymmetry": 0.19}, "C12": {"Vzz_1e21_V_per_m2": -1.99, "asymmetry": 0.7}, "C13": {"Vzz_1e21_V_per_m2": 3.13, "asymmetry": 0.87}, "C14": {"Vzz_1e21_V_per_m2": 3.06, "asymmetry": 0.28}, "C15": {"Vzz_1e21_V_per_m2": 3.4, "asymmetry": 0.19}, "C16": {"Vzz_1e21_V_per_m2": 4.1, "asymmetry": 0.06}, "N1": {"Vzz_1e21_V_per_m2": -4.25, "asymmetry": 0.47, "isotope": "14N", "quadrupole_coupling_size_MHz": 2.1, "highest_NQR_line_MHz": 1.82}, "N2": {"Vzz_1e21_V_per_m2": -2.5, "asymmetry": 0.69, "isotope": "14N", "quadrupole_coupling_size_MHz": 1.24, "highest_NQR_line_MHz": 1.14}, "N3": {"Vzz_1e21_V_per_m2": 8.08, "asymmetry": 0.38, "isotope": "14N", "quadrupole_coupling_size_MHz": 3.99, "highest_NQR_line_MHz": 3.37}, "N4": {"Vzz_1e21_V_per_m2": 7.72, "asymmetry": 0.33, "isotope": "14N", "quadrupole_coupling_size_MHz": 3.81, "highest_NQR_line_MHz": 3.17}, "N5": {"Vzz_1e21_V_per_m2": 1.88, "asymmetry": 0.45, "isotope": "14N", "quadrupole_coupling_size_MHz": 0.927, "highest_NQR_line_MHz": 0.8}, "N6": {"Vzz_1e21_V_per_m2": -9.04, "asymmetry": 0.52, "isotope": "14N", "quadrupole_coupling_size_MHz": 4.47, "highest_NQR_line_MHz": 3.93}, "N7": {"Vzz_1e21_V_per_m2": 5.64, "asymmetry": 0.81, "isotope": "14N", "quadrupole_coupling_size_MHz": 2.79, "highest_NQR_line_MHz": 2.65}, "N8": {"Vzz_1e21_V_per_m2": -6.41, "asymmetry": 0.55, "isotope": "14N", "quadrupole_coupling_size_MHz": 3.17, "highest_NQR_line_MHz": 2.81}, "N9": {"Vzz_1e21_V_per_m2": -9.24, "asymmetry": 0.21, "isotope": "14N", "quadrupole_coupling_size_MHz": 4.57, "highest_NQR_line_MHz": 3.67}, "N10": {"Vzz_1e21_V_per_m2": 12.2, "asymmetry": 0.9, "isotope": "14N", "quadrupole_coupling_size_MHz": 6.01, "highest_NQR_line_MHz": 5.86}, "N11": {"Vzz_1e21_V_per_m2": -5.79, "asymmetry": 0.01, "isotope": "14N", "quadrupole_coupling_size_MHz": 2.86, "highest_NQR_line_MHz": 2.15}, "N12": {"Vzz_1e21_V_per_m2": -3.15, "asymmetry": 0.64, "isotope": "14N", "quadrupole_coupling_size_MHz": 1.56, "highest_NQR_line_MHz": 1.42}, "H1": {"Vzz_1e21_V_per_m2": 2.8, "asymmetry": 0.04, "isotope": "2H", "quadrupole_coupling_size_MHz": 0.194, "highest_NQR_line_MHz": 0.147}, "H2": {"Vzz_1e21_V_per_m2": 2.81, "asymmetry": 0.04, "isotope": "2H", "quadrupole_coupling_size_MHz": 0.194, "highest_NQR_line_MHz": 0.148}, "H3": {"Vzz_1e21_V_per_m2": 3.03, "asymmetry": 0.19, "isotope": "2H", "quadrupole_coupling_size_MHz": 0.209, "highest_NQR_line_MHz": 0.167}, "H4": {"Vzz_1e21_V_per_m2": 2.81, "asymmetry": 0.06, "isotope": "2H", "quadrupole_coupling_size_MHz": 0.194, "highest_NQR_line_MHz": 0.149}, "H5": {"Vzz_1e21_V_per_m2": 2.85, "asymmetry": 0.09, "isotope": "2H", "quadrupole_coupling_size_MHz": 0.197, "highest_NQR_line_MHz": 0.152}, "H6": {"Vzz_1e21_V_per_m2": 2.92, "asymmetry": 0.18, "isotope": "2H", "quadrupole_coupling_size_MHz": 0.202, "highest_NQR_line_MHz": 0.161}, "H7": {"Vzz_1e21_V_per_m2": 2.81, "asymmetry": 0.06, "isotope": "2H", "quadrupole_coupling_size_MHz": 0.194, "highest_NQR_line_MHz": 0.149}, "H8": {"Vzz_1e21_V_per_m2": 2.76, "asymmetry": 0.05, "isotope": "2H", "quadrupole_coupling_size_MHz": 0.19, "highest_NQR_line_MHz": 0.145}, "H9": {"Vzz_1e21_V_per_m2": 2.78, "asymmetry": 0.05, "isotope": "2H", "quadrupole_coupling_size_MHz": 0.192, "highest_NQR_line_MHz": 0.147}, "H10": {"Vzz_1e21_V_per_m2": 2.88, "asymmetry": 0.05, "isotope": "2H", "quadrupole_coupling_size_MHz": 0.199, "highest_NQR_line_MHz": 0.152}}}, "structure": {"cell": {"a": 7.609, "b": 8.148, "c": 13.977, "alpha": 95.76, "beta": 99.96, "gamma": 104.87}, "sites": [["Cu", "2i", 0.2727, 0.2409, 0.1052], ["C", "2i", -0.0086, 0.553, 0.8927], ["C", "2i", 0.0764, 0.0577, 0.7188], ["C", "2i", 0.1533, 0.0722, 0.8874], ["C", "2i", 0.167, 0.736, 0.5496], ["C", "2i", 0.1874, 0.6419, 0.4662], ["C", "2i", 0.2091, 0.6834, 0.6405], ["C", "2i", 0.2515, 0.4977, 0.4775], ["C", "2i", 0.2712, 0.391, 0.3926], ["C", "2i", 0.2712, 0.5377, 0.644], ["C", "2i", 0.3238, 0.1848, 0.3011], ["C", "2i", 0.2886, 0.5626, 0.8851], ["C", "2i", 0.3642, 0.0358, 0.2553], ["C", "2i", 0.3754, 0.9017, 0.1036], ["C", "2i", 0.4272, 0.9145, 0.3036], ["C", "2i", 0.4374, 0.7743, 0.146], ["C", "2i", 0.4656, 0.7826, 0.2474], ["N", "2i", 0.0451, 0.0963, 0.6403], ["N", "2i", 0.1291, 0.4064, 0.0781], ["N", "2i", 0.1052, 0.9925, 0.7989], ["N", "2i", 0.1113, 0.4939, 0.8574], ["N", "2i", 0.1993, 0.1247, 0.9713], ["N", "2i", 0.2595, 0.4311, 0.3027], ["N", "2i", 0.2911, 0.3025, 0.247], ["N", "2i", 0.3097, 0.2351, 0.3938], ["N", "2i", 0.2945, 0.447, 0.5648], ["N", "2i", 0.3187, 0.1368, 0.47], ["N", "2i", 0.3407, 0.0304, 0.1567], ["N", "2i", 0.4507, 0.6141, 0.9016], ["H", "2i", 0.1137, 0.8466, 0.544], ["H", "2i", 0.1501, 0.6754, 0.3938], ["H", "2i", 0.1993, 0.0364, 0.4506], ["H", "2i", 0.1918, 0.7521, 0.7072], ["H", "2i", 0.3038, 0.4913, 0.7129], ["H", "2i", 0.3093, 0.215, 0.5302], ["H", "2i", 0.3531, 0.9022, 0.0249], ["H", "2i", 0.4474, 0.9257, 0.3828], ["H", "2i", 0.463, 0.6719, 0.0997], ["H", "2i", 0.5157, 0.6868, 0.2831]], "relaxed_in": "r²SCAN+rVV10", "starting_structure": "a measured one from the Crystallography Open Database"}, "ground_state": {"method": "r²SCAN+rVV10", "program": "dft", "energy_above_hull_meV_per_atom": 301, "magnetic_order": "ferromagnetic", "kind_of_order_is_decided_in_this_method": false}, "notes_on_the_results": {"notes": ["By Löwdin's projections, Cu's d orbitals hold 9.27 electrons, and dxy + dx²−y² − (dxz + dyz)/2 − dz² is −0.58, with z along the axis of Vzz. These counts move charge from anions to cations, so they compare only between sites with like neighbours, and to about 0.03 electron. A positive imbalance makes Vzz more positive, but uneven p orbitals, which aren't counted, often outweigh it.", "Where the asymmetry is near 1, Vzz's sign and axis say little.", "The remaining notes are on the crystal's structure and ground state.", "The magnetic order is undecided, since the lowest states are too close to rank with confidence."]}, "run_times": {"this_property": ["r²SCAN+rVV10 single point with electric field gradients (78 atoms, 64 k-points, spin-polarised): 2.4 min on 16 vCPUs (AMD EPYC).", "r²SCAN+rVV10 single point (78 atoms, 64 k-points, spin-polarised): 3.5 min on 16 vCPUs (AMD EPYC).", "Together these used 93 vCPU-minutes."]}}